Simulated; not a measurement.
{"formula": "Ba2LaGaS5", "space_group": "P-1", "property": "refractive index and optical absorption", "method": {"name": "r²SCAN+rVV10 by independent particles, moved to HSE06's gap, without excitons, local fields, phonons or spin–orbit coupling", "program": "dft", "known_error": "In our tests on 54 crystals with direct gaps over 1.2 eV, it missed the refractive index measured below the gap by 3% on average, while Abbe numbers were about a quarter too high, and absorption near the edge was often only half the measured."}, "notes": ["r²SCAN+rVV10 misplaces the f levels of La, so the transitions from or to them are unreliable.", "The onsets share the error of HSE06's gap. In our tests on 150 semiconductors to which it gave 1 to 4 eV, HSE06 missed the measured gap by 0.3 eV on average, and was up to about 1 eV too narrow in ionic ones.", "Coordinates of k are in the reciprocal axes of the conventional cell.", "The remaining notes are on the crystal's structure and ground state.", "The gap in r²SCAN+rVV10 is typically 20 to 30% too narrow, by our tests."], "values": {"refractive_index_at_long_wavelengths": 2.25, "electronic_permittivity": 5.05, "refractive_index_at_589_nm": 2.35, "refractive_index_at_589_nm_by_polarisation": {"at 38° from c": 2.33, "at 24° from a": 2.33, "along b": 2.38}, "birefringence_at_long_wavelengths": 0.05, "birefringence_at_589_nm": 0.057, "abbe_number": 17, "onset_of_direct_absorption_at_1_per_μm_eV": 3.71, "onset_above_band_gap_eV": 0.57, "onset_of_direct_absorption_at_10_per_μm_eV": 4.2, "direct_absorption_at_589_nm_per_μm": 0, "efficiency_of_an_ideal_solar_cell_0.5_μm_thick_by_direct_absorption_percent": 0.6}, "structure": {"cell": {"a": 7.063, "b": 8.651, "c": 9.284, "alpha": 104.33, "beta": 102.83, "gamma": 108.19}, "sites": [["Ba", "2i", 0.1314, 0.4761, 0.2994], ["Ba", "2i", 0.1744, 0.9946, 0.3028], ["La", "2i", 0.4925, 0.2317, 0.9945], ["Ga", "2i", 0.3006, 0.3681, 0.6823], ["S", "2i", -0.0093, 0.2366, 0.4912], ["S", "2i", 0.1952, 0.9045, 0.9482], ["S", "2i", 0.2, 0.4014, 0.9094], ["S", "2i", 0.4788, 0.6383, 0.6822], ["S", "2i", 0.4893, 0.1959, 0.6761]], "relaxed_in": "r²SCAN+rVV10", "starting_structure": "a guess, made by putting other elements into another crystal's structure, and relaxing or resizing it with learned potentials"}, "ground_state": {"method": "r²SCAN+rVV10", "program": "dft", "energy_above_hull_meV_per_atom": 12, "magnetic_order": "none"}, "notes_on_the_results": {"notes": ["Every transition is moved up by 0.58 eV, which makes the least direct gap 3.31 eV, as in HSE06. The band gap in HSE06 is 3.14 eV, and without phonons nothing is absorbed between the two.", "The transition across r²SCAN+rVV10's least direct gap, at a point near k = (−0.51, 0.03, 0.4), is weak: its Kane energy 2|p|²/m is 0.01 eV, as a mean over polarisations. The first transition at that point whose mean Kane energy is 1 eV or more lies 1.85 eV higher.", "Direct absorption that is under 1 per μm, but can still matter in a thick piece, begins at the least direct gap of 3.31 eV.", "Some polarisation reaches 1 per μm at 3.66 eV, and at 3.87 eV all of them do, a spread of 0.21 eV. The first polarisation lies at 39° from b and the last at 15° from c, 62° apart.", "Up to 10 eV, the mean ε₂, smoothed, has a peak of 9.5 at 7.3 eV.", "Sunlight (AM1.5G) offers 1.2 mA/cm² above the band gap of 3.14 eV, of which a film 500 nm thick on a mirror, with no reflection at its front, absorbs 0.3 by direct transitions. With only the radiative loss of a perfect absorber with that gap, a film's efficiency would be 0.6%.", "The remaining notes are on the crystal's structure and ground state.", "The crystal lies 12 meV per atom above another structure of this formula, one from our own calculations in space group Ima2."]}, "run_times": {"this_property": ["HSE06 single point with band energies (18 atoms, 24 k-points, bands at 5 k-points): 28 s on 32 vCPUs (AMD EPYC).", "r²SCAN+rVV10 single point with independent-particle optics, 2 runs (18 atoms, 36 k-points): 23 s (1 k-point for the optics, 82 empty bands) and 5.0 min (132 empty bands) on 16 vCPUs (AMD EPYC).", "Together these used 1.7 vCPU-hours."]}}